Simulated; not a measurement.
{"material": "amorphous Be₂P₂O₇ on 4H-SiC", "family": "amorphous insulators on GaN and silicon carbide", "design": {"channel": "4H-SiC", "host": "P", "guest": "Be", "share": 0.5, "nitrogen": 0}, "what": "one periodic stack of amorphous Be₂P₂O₇ and 4H-SiC(0001), with two interfaces", "formula": "Be20C120H24O82P20Si120", "method": "Quenched from the melt with the learned potential PET-MAD, and partly relaxed in r²SCAN with the channel's inner planes held. The barriers use this stack's line-up, HSE06 edges for the channel, and dielectric-dependent PBE0 edges for the vibrating glass. The channel is two mirrored halves, whose backs are capped with hydrogen and face each other across a gap.", "check_against_measurements": {"summary": "Barriers for holes were compared with 18 photoemission values from three groups, mostly of simple oxides on GaN. A change of insulator within one group's values was 0.63 eV off, against 1.03 eV for predicting no change, but among the metal oxides alone it was hardly better than predicting no change. Barriers for electrons failed the same check (1.6 eV off, no better than no change), and oxynitrides, the interface's own dipole and the other properties are unchecked.", "properties": {"barrier for holes": {"bar": "missed, with an error in a change of 0.63 eV, where 0.5 was allowed and predicting no change gives 1.03", "least_change_taken_as_resolved": "0.65 eV"}}, "failed": {"barrier for electrons": "an error in a change of 1.63 eV, against a bar of 0.50 and 1.60 for predicting no change"}}, "known_limit": "Against 12 measured cases on GaN and SiC, ten of this method's conduction edges were within about 0.8 eV, as often high as low. MgO's was about 3 eV too low, and that of an oxide of Al and Ti 1.5 eV too high. So a change in the barrier for electrons between insulators was no better than predicting none.", "caveats": ["By our own rule, a cell is partly crystallised if its cations' strongest Bragg peak is over half a perfect crystal's. Glassy ones have 0.15 to 0.4 of it, and some lie between.", "The hybrid's gaps of these glasses can miss those of real films by about 2 eV either way. Silica's is 9.9 eV against a measured 8.9 (Afanas'ev and Stesmans, 2000), and MgO's barriers on GaN are 2.3 eV for holes and 0.1 for electrons, against a measured 1.2 and 2.8 (Supardan and colleagues, 2019)."], "quench_ps": 13.8, "partly_crystallised": false, "strongest_bragg_peak_of_the_cations": 0.227, "barriers_ev": {"electrons": 3.227, "holes": 3.263}, "r2scan_gap_at_one_k_point_ev": 0.036, "largest_force_left_ev_angstrom": 0.115, "structure_from_learned_potential": {"lattice_angstrom": [[9.228, 5.328, 0.0], [-9.228, 5.328, 0.0], [0.0, 0.0, 45.476]], "sites_fractional": [["Si", 0.0007, 0.5081, 0.6027], ["Si", 0.1634, 0.8366, 0.6048], ["Si", 0.9952, 0.002, 0.6024], ["Si", 0.1629, 0.3426, 0.6036], ["Si", 0.3374, 0.6749, 0.6013], ["Si", 0.335, 0.1758, 0.6029], ["Si", 0.5022, 0.5137, 0.6031], ["Si", 0.6655, 0.8384, 0.5995], ["Si", 0.5013, 0.0051, 0.6024], ["Si", 0.672, 0.3414, 0.6013], ["Si", 0.8373, 0.6724, 0.6035], ["Si", 0.8282, 0.1702, 0.603], ["C", 0.1695, 0.6727, 0.5891], ["C", 0.3318, 0.0054, 0.5905], ["C", 0.165, 0.1728, 0.5906], ["C", 0.3333, 0.5047, 0.5888], ["C", 0.4998, 0.8386, 0.5869], ["C", 0.5025, 0.3433, 0.5901], ["C", 0.6695, 0.6717, 0.5885], ["C", 0.8323, 0.0051, 0.5883], ["C", 0.6652, 0.1725, 0.5877], ["C", 0.8359, 0.5065, 0.588], ["C", 0.0005, 0.8395, 0.5887], ["C", 0.9968, 0.3378, 0.5891], ["Si", 0.1672, 0.6678, 0.5476], ["Si", 0.3325, 0.0006, 0.5481], ["Si", 0.1661, 0.1674, 0.5479], ["Si", 0.3332, 0.5006, 0.5473], ["Si", 0.4995, 0.8341, 0.5464], ["Si", 0.5005, 0.3353, 0.5476], ["Si", 0.6673, 0.6669, 0.5471], ["Si", 0.8333, 0.0008, 0.547], ["Si", 0.6667, 0.1678, 0.547], ["Si", 0.8342, 0.501, 0.5471], ["Si", 0.0001, 0.8343, 0.5476], ["Si", 0.9992, 0.3342, 0.5476], ["C", 0.1667, 0.5, 0.5335], ["C", 0.3333, 0.8333, 0.5335], ["C", 0.1667, 1.0, 0.5335], ["C", 0.3333, 0.3333, 0.5335], ["C", 0.5, 0.6667, 0.5335], ["C", 0.5, 0.1667, 0.5335], ["C", 0.6667, 0.5, 0.5335], ["C", 0.8333, 0.8333, 0.5335], ["C", 0.6667, 1.0, 0.5335], ["C", 0.8333, 0.3333, 0.5335], ["C", 0.0, 0.6667, 0.5335], ["C", 0.0, 0.1667, 0.5335], ["Si", 0.1667, 0.5, 0.4919], ["Si", 0.3333, 0.8333, 0.4919], ["Si", 0.1667, 1.0, 0.4919], ["Si", 0.3333, 0.3333, 0.4919], ["Si", 0.5, 0.6667, 0.4919], ["Si", 0.5, 0.1667, 0.4919], ["Si", 0.6667, 0.5, 0.4919], ["Si", 0.8333, 0.8333, 0.4919], ["Si", 0.6667, 1.0, 0.4919], ["Si", 0.8333, 0.3333, 0.4919], ["Si", 0.0, 0.6667, 0.4919], ["Si", 0.0, 0.1667, 0.4919], ["C", 0.1667, 0.6667, 0.478], ["C", 0.3333, 0.0, 0.478], ["C", 0.1667, 0.1667, 0.478], ["C", 0.3333, 0.5, 0.478], ["C", 0.5, 0.8333, 0.478], ["C", 0.5, 0.3333, 0.478], ["C", 0.6667, 0.6667, 0.478], ["C", 0.8333, 0.0, 0.478], ["C", 0.6667, 0.1667, 0.478], ["C", 0.8333, 0.5, 0.478], ["C", 0.0, 0.8333, 0.478], ["C", 0.0, 0.3333, 0.478], ["Si", 0.1667, 0.6667, 0.4365], ["Si", 0.3333, 0.0, 0.4365], ["Si", 0.1667, 0.1667, 0.4365], ["Si", 0.3333, 0.5, 0.4365], ["Si", 0.5, 0.8333, 0.4365], ["Si", 0.5, 0.3333, 0.4365], ["Si", 0.6667, 0.6667, 0.4365], ["Si", 0.8333, 0.0, 0.4365], ["Si", 0.6667, 0.1667, 0.4365], ["Si", 0.8333, 0.5, 0.4365], ["Si", 0.0, 0.8333, 0.4365], ["Si", 0.0, 0.3333, 0.4365], ["C", 1.0, 0.5, 0.4228], ["C", 0.1667, 0.8333, 0.4228], ["C", 0.0, 0.0, 0.4228], ["C", 0.1667, 0.3333, 0.4228], ["C", 0.3333, 0.6667, 0.4228], ["C", 0.3333, 0.1667, 0.4228], ["C", 0.5, 0.5, 0.4228], ["C", 0.6667, 0.8333, 0.4228], ["C", 0.5, 1.0, 0.4228], ["C", 0.6667, 0.3333, 0.4228], ["C", 0.8333, 0.6667, 0.4228], ["C", 0.8333, 0.1667, 0.4228], ["Si", 1.0, 0.5, 0.3811], ["Si", 0.1667, 0.8333, 0.3811], ["Si", 0.0, 0.0, 0.3811], ["Si", 0.1667, 0.3333, 0.3811], ["Si", 0.3333, 0.6667, 0.3811], ["Si", 0.3333, 0.1667, 0.3811], ["Si", 0.5, 0.5, 0.3811], ["Si", 0.6667, 0.8333, 0.3811], ["Si", 0.5, 1.0, 0.3811], ["Si", 0.6667, 0.3333, 0.3811], ["Si", 0.8333, 0.6667, 0.3811], ["Si", 0.8333, 0.1667, 0.3811], ["C", 0.1667, 0.6667, 0.3673], ["C", 0.3333, 0.0, 0.3673], ["C", 0.1667, 0.1667, 0.3673], ["C", 0.3333, 0.5, 0.3673], ["C", 0.5, 0.8333, 0.3673], ["C", 0.5, 0.3333, 0.3673], ["C", 0.6667, 0.6667, 0.3673], ["C", 0.8333, 0.0, 0.3673], ["C", 0.6667, 0.1667, 0.3673], ["C", 0.8333, 0.5, 0.3673], ["C", 0.0, 0.8333, 0.3673], ["C", 0.0, 0.3333, 0.3673], ["H", 0.1667, 0.6667, 0.3437], ["H", 0.3333, 0.0, 0.3437], ["H", 0.1667, 0.1667, 0.3437], ["H", 0.3333, 0.5, 0.3437], ["H", 0.5, 0.8333, 0.3437], ["H", 0.5, 0.3333, 0.3437], ["H", 0.6667, 0.6667, 0.3437], ["H", 0.8333, 0.0, 0.3437], ["H", 0.6667, 0.1667, 0.3437], ["H", 0.8333, 0.5, 0.3437], ["H", 0.0, 0.8333, 0.3437], ["H", 0.0, 0.3333, 0.3437], ["Si", 0.0012, 0.5012, 0.9987], ["Si", 0.1573, 0.8292, 1.0], ["Si", 0.9994, 0.9976, 0.0017], ["Si", 0.1645, 0.3248, 0.9979], ["Si", 0.3336, 0.6662, 0.0012], ["Si", 0.334, 0.1673, 0.9989], ["Si", 0.5053, 0.499, 0.9999], ["Si", 0.6656, 0.8264, 0.9983], ["Si", 0.4969, 0.9976, 0.0], ["Si", 0.676, 0.3285, 0.996], ["Si", 0.8283, 0.666, 1.0], ["Si", 0.8385, 0.1636, 0.998], ["C", 0.1674, 0.6674, 0.0142], ["C", 0.3292, 0.9969, 0.0131], ["C", 0.1668, 0.1648, 0.0148], ["C", 0.3316, 0.4957, 0.0125], ["C", 0.5005, 0.8325, 0.0136], ["C", 0.5058, 0.3304, 0.0127], ["C", 0.6654, 0.6649, 0.0155], ["C", 0.8312, 0.9969, 0.0137], ["C", 0.6683, 0.1613, 0.0127], ["C", 0.8338, 0.4996, 0.0128], ["C", 0.9962, 0.8306, 0.0153], ["C", 0.0016, 0.3331, 0.0127], ["Si", 0.1665, 0.6668, 0.0553], ["Si", 0.3323, 0.9997, 0.0548], ["Si", 0.167, 0.1669, 0.0553], ["Si", 0.3325, 0.4985, 0.0546], ["Si", 0.5007, 0.8335, 0.0551], ["Si", 0.5022, 0.333, 0.0542], ["Si", 0.6668, 0.6665, 0.0556], ["Si", 0.8324, 0.9994, 0.0548], ["Si", 0.6672, 0.166, 0.0544], ["Si", 0.8326, 0.4995, 0.0543], ["Si", 0.9992, 0.8327, 0.0557], ["Si", 0.0004, 0.3332, 0.0544], ["C", 0.1667, 0.5, 0.0691], ["C", 0.3333, 0.8333, 0.0691], ["C", 0.1667, 1.0, 0.0691], ["C", 0.3333, 0.3333, 0.0691], ["C", 0.5, 0.6667, 0.0691], ["C", 0.5, 0.1667, 0.0691], ["C", 0.6667, 0.5, 0.0691], ["C", 0.8333, 0.8333, 0.0691], ["C", 0.6667, 1.0, 0.0691], ["C", 0.8333, 0.3333, 0.0691], ["C", 0.0, 0.6667, 0.0691], ["C", 0.0, 0.1667, 0.0691], ["Si", 0.1667, 0.5, 0.1107], ["Si", 0.3333, 0.8333, 0.1107], ["Si", 0.1667, 1.0, 0.1107], ["Si", 0.3333, 0.3333, 0.1107], ["Si", 0.5, 0.6667, 0.1107], ["Si", 0.5, 0.1667, 0.1107], ["Si", 0.6667, 0.5, 0.1107], ["Si", 0.8333, 0.8333, 0.1107], ["Si", 0.6667, 1.0, 0.1107], ["Si", 0.8333, 0.3333, 0.1107], ["Si", 0.0, 0.6667, 0.1107], ["Si", 0.0, 0.1667, 0.1107], ["C", 0.1667, 0.6667, 0.1246], ["C", 0.3333, 0.0, 0.1246], ["C", 0.1667, 0.1667, 0.1246], ["C", 0.3333, 0.5, 0.1246], ["C", 0.5, 0.8333, 0.1246], ["C", 0.5, 0.3333, 0.1246], ["C", 0.6667, 0.6667, 0.1246], ["C", 0.8333, 0.0, 0.1246], ["C", 0.6667, 0.1667, 0.1246], ["C", 0.8333, 0.5, 0.1246], ["C", 0.0, 0.8333, 0.1246], ["C", 0.0, 0.3333, 0.1246], ["Si", 0.1667, 0.6667, 0.1661], ["Si", 0.3333, 0.0, 0.1661], ["Si", 0.1667, 0.1667, 0.1661], ["Si", 0.3333, 0.5, 0.1661], ["Si", 0.5, 0.8333, 0.1661], ["Si", 0.5, 0.3333, 0.1661], ["Si", 0.6667, 0.6667, 0.1661], ["Si", 0.8333, 0.0, 0.1661], ["Si", 0.6667, 0.1667, 0.1661], ["Si", 0.8333, 0.5, 0.1661], ["Si", 0.0, 0.8333, 0.1661], ["Si", 0.0, 0.3333, 0.1661], ["C", 1.0, 0.5, 0.1798], ["C", 0.1667, 0.8333, 0.1798], ["C", 0.0, 0.0, 0.1798], ["C", 0.1667, 0.3333, 0.1798], ["C", 0.3333, 0.6667, 0.1798], ["C", 0.3333, 0.1667, 0.1798], ["C", 0.5, 0.5, 0.1798], ["C", 0.6667, 0.8333, 0.1798], ["C", 0.5, 1.0, 0.1798], ["C", 0.6667, 0.3333, 0.1798], ["C", 0.8333, 0.6667, 0.1798], ["C", 0.8333, 0.1667, 0.1798], ["Si", 1.0, 0.5, 0.2215], ["Si", 0.1667, 0.8333, 0.2215], ["Si", 0.0, 0.0, 0.2215], ["Si", 0.1667, 0.3333, 0.2215], ["Si", 0.3333, 0.6667, 0.2215], ["Si", 0.3333, 0.1667, 0.2215], ["Si", 0.5, 0.5, 0.2215], ["Si", 0.6667, 0.8333, 0.2215], ["Si", 0.5, 1.0, 0.2215], ["Si", 0.6667, 0.3333, 0.2215], ["Si", 0.8333, 0.6667, 0.2215], ["Si", 0.8333, 0.1667, 0.2215], ["C", 0.1667, 0.6667, 0.2353], ["C", 0.3333, 0.0, 0.2353], ["C", 0.1667, 0.1667, 0.2353], ["C", 0.3333, 0.5, 0.2353], ["C", 0.5, 0.8333, 0.2353], ["C", 0.5, 0.3333, 0.2353], ["C", 0.6667, 0.6667, 0.2353], ["C", 0.8333, 0.0, 0.2353], ["C", 0.6667, 0.1667, 0.2353], ["C", 0.8333, 0.5, 0.2353], ["C", 0.0, 0.8333, 0.2353], ["C", 0.0, 0.3333, 0.2353], ["H", 0.1667, 0.6667, 0.2589], ["H", 0.3333, 0.0, 0.2589], ["H", 0.1667, 0.1667, 0.2589], ["H", 0.3333, 0.5, 0.2589], ["H", 0.5, 0.8333, 0.2589], ["H", 0.5, 0.3333, 0.2589], ["H", 0.6667, 0.6667, 0.2589], ["H", 0.8333, 0.0, 0.2589], ["H", 0.6667, 0.1667, 0.2589], ["H", 0.8333, 0.5, 0.2589], ["H", 0.0, 0.8333, 0.2589], ["H", 0.0, 0.3333, 0.2589], ["O", 0.689, 0.3553, 0.6374], ["O", 0.8574, 0.185, 0.7624], ["O", 0.0744, 0.24, 0.7911], ["Be", 0.672, 0.8671, 0.7062], ["O", 0.5989, 0.1715, 0.8705], ["O", 0.4061, 0.4958, 0.8733], ["P", 0.3713, 0.2418, 0.6721], ["Be", 0.7869, 0.2432, 0.9415], ["O", 0.68, 0.778, 0.7332], ["P", 0.6721, 0.3366, 0.6713], ["P", 0.9539, 0.0156, 0.6718], ["O", 0.9956, 0.9921, 0.9659], ["Be", 0.2985, 0.2839, 0.9484], ["Be", 0.6672, 0.4399, 0.7941], ["O", 0.1938, 0.6929, 0.9224], ["O", 0.9815, 0.7034, 0.6929], ["O", 0.9049, 0.7232, 0.8249], ["Be", 0.6496, 0.6581, 0.9504], ["P", 0.5221, 0.1782, 0.7621], ["P", 0.969, 0.5502, 0.772], ["O", 0.3443, 0.2076, 0.6386], ["O", 0.679, 0.0134, 0.7226], ["O", 0.8092, 0.7696, 0.7779], ["Be", 0.7554, 0.9017, 0.8549], ["O", 0.1064, 0.9815, 0.8781], ["Be", 0.0744, 0.7787, 0.8177], ["O", 0.6454, 0.5567, 0.809], ["O", 0.4894, 0.0353, 0.7749], ["O", 0.6437, 0.8226, 0.6356], ["O", 0.1565, 0.711, 0.8354], ["O", 0.1054, 0.3582, 0.7412], ["P", 0.3325, 0.7022, 0.9318], ["O", 0.4088, 0.1621, 0.74], ["Be", 0.157, 0.3245, 0.6748], ["O", 0.4664, 0.8445, 0.9218], ["O", 0.9736, 0.9959, 0.6385], ["O", 0.262, 0.4443, 0.8272], ["O", 0.368, 0.684, 0.6382], ["O", 0.664, 0.1327, 0.8196], ["O", 0.1227, 0.4463, 0.6864], ["O", 0.3496, 0.1403, 0.8591], ["O", 0.5161, 0.0042, 0.6372], ["O", 0.6674, 0.2324, 0.7424], ["O", 0.7106, 0.3131, 0.9622], ["O", 0.0099, 0.5265, 0.6388], ["P", 0.9361, 0.4077, 0.8833], ["P", 0.0224, 0.3082, 0.7695], ["Be", 0.972, 0.8365, 0.9527], ["O", 0.5368, 0.3564, 0.6771], ["O", 0.4133, 0.0501, 0.9139], ["O", 0.8696, 0.1696, 0.9624], ["P", 0.4393, 0.5071, 0.9078], ["O", 0.0185, 0.5227, 0.9638], ["Be", 0.0917, 0.4628, 0.6552], ["O", 0.7609, 0.5936, 0.7342], ["O", 0.1402, 0.1639, 0.8406], ["O", 0.9459, 0.8538, 0.7327], ["O", 0.8601, 0.2802, 0.8566], ["O", 0.3324, 0.1797, 0.9641], ["O", 0.8071, 0.1582, 0.638], ["O", 0.5279, 0.7323, 0.6838], ["Be", 0.0351, 0.3949, 0.7145], ["P", 0.7006, 0.1437, 0.8527], ["O", 0.1548, 0.3697, 0.6386], ["O", 0.7941, 0.4535, 0.6877], ["P", 0.2747, 0.5039, 0.8579], ["O", 0.8434, 0.8841, 0.8786], ["O", 0.9989, 0.0883, 0.9143], ["O", 0.4712, 0.9901, 0.9641], ["O", 0.544, 0.2947, 0.7835], ["Be", 0.9946, 0.6859, 0.6523], ["O", 0.8239, 0.6896, 0.9645], ["P", 0.0476, 0.8496, 0.7083], ["O", 0.1136, 0.8087, 0.9647], ["P", 0.9733, 0.9504, 0.8987], ["O", 0.0586, 0.9623, 0.6853], ["O", 0.5056, 0.5544, 0.6398], ["O", 0.1622, 0.9523, 0.8245], ["P", 0.7858, 0.738, 0.7447], ["O", 0.2971, 0.3188, 0.683], ["O", 0.5205, 0.5135, 0.9651], ["Be", 0.867, 0.5565, 0.7149], ["O", 0.8725, 0.2707, 0.7111], ["O", 0.7217, 0.8102, 0.8258], ["O", 0.3426, 0.5764, 0.9178], ["O", 0.6374, 0.1854, 0.6785], ["O", 0.8049, 0.9197, 0.6832], ["P", 0.1937, 0.0603, 0.8492], ["O", 0.0206, 0.1696, 0.6799], ["Be", 0.3226, 0.052, 0.7172], ["P", 0.3151, 0.7948, 0.8436], ["O", 0.3628, 0.354, 0.9182], ["O", 0.1923, 0.8993, 0.7219], ["O", 0.4177, 0.8557, 0.8175], ["O", 0.3362, 0.6806, 0.9649], ["O", 0.7043, 0.0083, 0.8612], ["O", 0.9669, 0.8356, 0.9191], ["O", 0.8524, 0.6688, 0.6383], ["Be", 0.162, 0.2822, 0.8201], ["O", 0.3565, 0.9028, 0.8677], ["O", 0.9701, 0.5323, 0.7379], ["O", 0.8934, 0.333, 0.9125], ["O", 0.6539, 0.8013, 0.9636], ["O", 0.3478, 0.6725, 0.8568], ["P", 0.7661, 0.1674, 0.7327], ["O", 0.1365, 0.4283, 0.8754], ["O", 0.1394, 0.815, 0.6395], ["O", 0.3407, 0.1015, 0.6856], ["O", 0.817, 0.4769, 0.7838], ["O", 0.0635, 0.7023, 0.7823], ["O", 0.6668, 0.0977, 0.9255], ["Be", 0.5266, 0.0054, 0.806], ["P", 0.77, 0.7117, 0.8125], ["Be", 0.6584, 0.1007, 0.6527], ["O", 0.1611, 0.2928, 0.9621], ["Be", 0.9941, 0.1292, 0.9482], ["O", 0.5948, 0.6114, 0.9141], ["P", 0.5107, 0.6975, 0.6519], ["Be", 0.0866, 0.6664, 0.9484], ["O", 0.025, 0.4432, 0.7843], ["P", 0.5089, 0.0116, 0.9308], ["Be", 0.4281, 0.0711, 0.8778]]}, "structure_after_r2scan": {"lattice_angstrom": [[9.228, 5.328, 0.0], [-9.228, 5.328, 0.0], [0.0, 0.0, 45.476]], "sites_fractional": [["Si", 0.0002, 0.5049, 0.6023], ["Si", 0.1637, 0.8339, 0.6047], ["Si", 0.9955, 0.9994, 0.6022], ["Si", 0.1619, 0.3392, 0.6035], ["Si", 0.337, 0.6719, 0.6014], ["Si", 0.335, 0.1737, 0.6037], ["Si", 0.502, 0.5103, 0.6026], ["Si", 0.6654, 0.8358, 0.5996], ["Si", 0.5005, 0.0017, 0.6024], ["Si", 0.6711, 0.3377, 0.6014], ["Si", 0.8367, 0.6694, 0.6036], ["Si", 0.8277, 0.167, 0.6033], ["C", 0.1693, 0.6701, 0.589], ["C", 0.3317, 0.0038, 0.5908], ["C", 0.1654, 0.1705, 0.5909], ["C", 0.3324, 0.5017, 0.5889], ["C", 0.4994, 0.8359, 0.587], ["C", 0.502, 0.3403, 0.5904], ["C", 0.6694, 0.6695, 0.5885], ["C", 0.8324, 0.0028, 0.5885], ["C", 0.6648, 0.1696, 0.5879], ["C", 0.8346, 0.5032, 0.5881], ["C", 0.0003, 0.8369, 0.5887], ["C", 0.9959, 0.3348, 0.5891], ["Si", 0.1675, 0.6675, 0.5475], ["Si", 0.3325, 0.0005, 0.5482], ["Si", 0.1664, 0.1671, 0.548], ["Si", 0.333, 0.5001, 0.5473], ["Si", 0.4995, 0.8338, 0.5465], ["Si", 0.5005, 0.3348, 0.5477], ["Si", 0.6677, 0.6668, 0.5472], ["Si", 0.8332, 0.0005, 0.5471], ["Si", 0.6667, 0.1674, 0.5471], ["Si", 0.8339, 0.5005, 0.5471], ["Si", 0.0001, 0.8339, 0.5476], ["Si", 0.9988, 0.3335, 0.5476], ["C", 0.1667, 0.5, 0.5335], ["C", 0.3333, 0.8333, 0.5335], ["C", 0.1667, 1.0, 0.5335], ["C", 0.3333, 0.3333, 0.5335], ["C", 0.5, 0.6667, 0.5335], ["C", 0.5, 0.1667, 0.5335], ["C", 0.6667, 0.5, 0.5335], ["C", 0.8333, 0.8333, 0.5335], ["C", 0.6667, 1.0, 0.5335], ["C", 0.8333, 0.3333, 0.5335], ["C", 0.0, 0.6667, 0.5335], ["C", 0.0, 0.1667, 0.5335], ["Si", 0.1667, 0.5, 0.4919], ["Si", 0.3333, 0.8333, 0.4919], ["Si", 0.1667, 1.0, 0.4919], ["Si", 0.3333, 0.3333, 0.4919], ["Si", 0.5, 0.6667, 0.4919], ["Si", 0.5, 0.1667, 0.4919], ["Si", 0.6667, 0.5, 0.4919], ["Si", 0.8333, 0.8333, 0.4919], ["Si", 0.6667, 1.0, 0.4919], ["Si", 0.8333, 0.3333, 0.4919], ["Si", 0.0, 0.6667, 0.4919], ["Si", 0.0, 0.1667, 0.4919], ["C", 0.1667, 0.6667, 0.478], ["C", 0.3333, 0.0, 0.478], ["C", 0.1667, 0.1667, 0.478], ["C", 0.3333, 0.5, 0.478], ["C", 0.5, 0.8333, 0.478], ["C", 0.5, 0.3333, 0.478], ["C", 0.6667, 0.6667, 0.478], ["C", 0.8333, 0.0, 0.478], ["C", 0.6667, 0.1667, 0.478], ["C", 0.8333, 0.5, 0.478], ["C", 0.0, 0.8333, 0.478], ["C", 0.0, 0.3333, 0.478], ["Si", 0.1667, 0.6667, 0.4365], ["Si", 0.3333, 0.0, 0.4365], ["Si", 0.1667, 0.1667, 0.4365], ["Si", 0.3333, 0.5, 0.4365], ["Si", 0.5, 0.8333, 0.4365], ["Si", 0.5, 0.3333, 0.4365], ["Si", 0.6667, 0.6667, 0.4365], ["Si", 0.8333, 0.0, 0.4365], ["Si", 0.6667, 0.1667, 0.4365], ["Si", 0.8333, 0.5, 0.4365], ["Si", 0.0, 0.8333, 0.4365], ["Si", 0.0, 0.3333, 0.4365], ["C", 1.0, 0.5, 0.4228], ["C", 0.1667, 0.8333, 0.4228], ["C", 0.0, 0.0, 0.4228], ["C", 0.1667, 0.3333, 0.4228], ["C", 0.3333, 0.6667, 0.4228], ["C", 0.3333, 0.1667, 0.4228], ["C", 0.5, 0.5, 0.4228], ["C", 0.6667, 0.8333, 0.4228], ["C", 0.5, 1.0, 0.4228], ["C", 0.6667, 0.3333, 0.4228], ["C", 0.8333, 0.6667, 0.4228], ["C", 0.8333, 0.1667, 0.4228], ["Si", 1.0, 0.5, 0.3811], ["Si", 0.1667, 0.8333, 0.3811], ["Si", 0.0, 0.0, 0.3811], ["Si", 0.1667, 0.3333, 0.3811], ["Si", 0.3333, 0.6667, 0.3811], ["Si", 0.3333, 0.1667, 0.3811], ["Si", 0.5, 0.5, 0.3811], ["Si", 0.6667, 0.8333, 0.3811], ["Si", 0.5, 1.0, 0.3811], ["Si", 0.6667, 0.3333, 0.3811], ["Si", 0.8333, 0.6667, 0.3811], ["Si", 0.8333, 0.1667, 0.3811], ["C", 0.1667, 0.6667, 0.3673], ["C", 0.3333, 0.0, 0.3673], ["C", 0.1667, 0.1667, 0.3673], ["C", 0.3333, 0.5, 0.3673], ["C", 0.5, 0.8333, 0.3673], ["C", 0.5, 0.3333, 0.3673], ["C", 0.6667, 0.6667, 0.3673], ["C", 0.8333, 0.0, 0.3673], ["C", 0.6667, 0.1667, 0.3673], ["C", 0.8333, 0.5, 0.3673], ["C", 0.0, 0.8333, 0.3673], ["C", 0.0, 0.3333, 0.3673], ["H", 0.1667, 0.6667, 0.3437], ["H", 0.3333, 0.0, 0.3437], ["H", 0.1667, 0.1667, 0.3437], ["H", 0.3333, 0.5, 0.3437], ["H", 0.5, 0.8333, 0.3437], ["H", 0.5, 0.3333, 0.3437], ["H", 0.6667, 0.6667, 0.3437], ["H", 0.8333, 0.0, 0.3437], ["H", 0.6667, 0.1667, 0.3437], ["H", 0.8333, 0.5, 0.3437], ["H", 0.0, 0.8333, 0.3437], ["H", 0.0, 0.3333, 0.3437], ["Si", 0.0022, 0.5005, 0.9986], ["Si", 0.1585, 0.8277, 0.0001], ["Si", 0.9997, 0.9965, 0.0013], ["Si", 0.1709, 0.3299, 0.9983], ["Si", 0.3344, 0.6646, 0.0015], ["Si", 0.3336, 0.1648, 0.999], ["Si", 0.5058, 0.499, 0.0001], ["Si", 0.6666, 0.8262, 0.9985], ["Si", 0.4967, 0.9959, 0.9998], ["Si", 0.6776, 0.3274, 0.9959], ["Si", 0.8294, 0.6647, 0.0002], ["Si", 0.8399, 0.1621, 0.9983], ["C", 0.1675, 0.6653, 0.0141], ["C", 0.3293, 0.9949, 0.0131], ["C", 0.1653, 0.1629, 0.0146], ["C", 0.3341, 0.4971, 0.0136], ["C", 0.5007, 0.8313, 0.0134], ["C", 0.5048, 0.328, 0.0125], ["C", 0.6658, 0.6633, 0.0156], ["C", 0.8311, 0.9948, 0.0139], ["C", 0.6678, 0.1584, 0.0127], ["C", 0.8328, 0.497, 0.0129], ["C", 0.9965, 0.8294, 0.0151], ["C", 0.0015, 0.3316, 0.0125], ["Si", 0.1669, 0.6669, 0.0553], ["Si", 0.3325, 0.9995, 0.0548], ["Si", 0.1669, 0.1666, 0.0553], ["Si", 0.3337, 0.4995, 0.055], ["Si", 0.5011, 0.8337, 0.055], ["Si", 0.5023, 0.3332, 0.0543], ["Si", 0.6672, 0.6669, 0.0558], ["Si", 0.8329, 0.9995, 0.055], ["Si", 0.6673, 0.166, 0.0545], ["Si", 0.8329, 0.4996, 0.0545], ["Si", 0.9995, 0.833, 0.0557], ["Si", 0.0009, 0.3334, 0.0544], ["C", 0.1667, 0.5, 0.0691], ["C", 0.3333, 0.8333, 0.0691], ["C", 0.1667, 1.0, 0.0691], ["C", 0.3333, 0.3333, 0.0691], ["C", 0.5, 0.6667, 0.0691], ["C", 0.5, 0.1667, 0.0691], ["C", 0.6667, 0.5, 0.0691], ["C", 0.8333, 0.8333, 0.0691], ["C", 0.6667, 1.0, 0.0691], ["C", 0.8333, 0.3333, 0.0691], ["C", 0.0, 0.6667, 0.0691], ["C", 0.0, 0.1667, 0.0691], ["Si", 0.1667, 0.5, 0.1107], ["Si", 0.3333, 0.8333, 0.1107], ["Si", 0.1667, 1.0, 0.1107], ["Si", 0.3333, 0.3333, 0.1107], ["Si", 0.5, 0.6667, 0.1107], ["Si", 0.5, 0.1667, 0.1107], ["Si", 0.6667, 0.5, 0.1107], ["Si", 0.8333, 0.8333, 0.1107], ["Si", 0.6667, 1.0, 0.1107], ["Si", 0.8333, 0.3333, 0.1107], ["Si", 0.0, 0.6667, 0.1107], ["Si", 0.0, 0.1667, 0.1107], ["C", 0.1667, 0.6667, 0.1246], ["C", 0.3333, 0.0, 0.1246], ["C", 0.1667, 0.1667, 0.1246], ["C", 0.3333, 0.5, 0.1246], ["C", 0.5, 0.8333, 0.1246], ["C", 0.5, 0.3333, 0.1246], ["C", 0.6667, 0.6667, 0.1246], ["C", 0.8333, 0.0, 0.1246], ["C", 0.6667, 0.1667, 0.1246], ["C", 0.8333, 0.5, 0.1246], ["C", 0.0, 0.8333, 0.1246], ["C", 0.0, 0.3333, 0.1246], ["Si", 0.1667, 0.6667, 0.1661], ["Si", 0.3333, 0.0, 0.1661], ["Si", 0.1667, 0.1667, 0.1661], ["Si", 0.3333, 0.5, 0.1661], ["Si", 0.5, 0.8333, 0.1661], ["Si", 0.5, 0.3333, 0.1661], ["Si", 0.6667, 0.6667, 0.1661], ["Si", 0.8333, 0.0, 0.1661], ["Si", 0.6667, 0.1667, 0.1661], ["Si", 0.8333, 0.5, 0.1661], ["Si", 0.0, 0.8333, 0.1661], ["Si", 0.0, 0.3333, 0.1661], ["C", 1.0, 0.5, 0.1798], ["C", 0.1667, 0.8333, 0.1798], ["C", 0.0, 0.0, 0.1798], ["C", 0.1667, 0.3333, 0.1798], ["C", 0.3333, 0.6667, 0.1798], ["C", 0.3333, 0.1667, 0.1798], ["C", 0.5, 0.5, 0.1798], ["C", 0.6667, 0.8333, 0.1798], ["C", 0.5, 1.0, 0.1798], ["C", 0.6667, 0.3333, 0.1798], ["C", 0.8333, 0.6667, 0.1798], ["C", 0.8333, 0.1667, 0.1798], ["Si", 1.0, 0.5, 0.2215], ["Si", 0.1667, 0.8333, 0.2215], ["Si", 0.0, 0.0, 0.2215], ["Si", 0.1667, 0.3333, 0.2215], ["Si", 0.3333, 0.6667, 0.2215], ["Si", 0.3333, 0.1667, 0.2215], ["Si", 0.5, 0.5, 0.2215], ["Si", 0.6667, 0.8333, 0.2215], ["Si", 0.5, 1.0, 0.2215], ["Si", 0.6667, 0.3333, 0.2215], ["Si", 0.8333, 0.6667, 0.2215], ["Si", 0.8333, 0.1667, 0.2215], ["C", 0.1667, 0.6667, 0.2353], ["C", 0.3333, 0.0, 0.2353], ["C", 0.1667, 0.1667, 0.2353], ["C", 0.3333, 0.5, 0.2353], ["C", 0.5, 0.8333, 0.2353], ["C", 0.5, 0.3333, 0.2353], ["C", 0.6667, 0.6667, 0.2353], ["C", 0.8333, 0.0, 0.2353], ["C", 0.6667, 0.1667, 0.2353], ["C", 0.8333, 0.5, 0.2353], ["C", 0.0, 0.8333, 0.2353], ["C", 0.0, 0.3333, 0.2353], ["H", 0.1667, 0.6667, 0.2589], ["H", 0.3333, 0.0, 0.2589], ["H", 0.1667, 0.1667, 0.2589], ["H", 0.3333, 0.5, 0.2589], ["H", 0.5, 0.8333, 0.2589], ["H", 0.5, 0.3333, 0.2589], ["H", 0.6667, 0.6667, 0.2589], ["H", 0.8333, 0.0, 0.2589], ["H", 0.6667, 0.1667, 0.2589], ["H", 0.8333, 0.5, 0.2589], ["H", 0.0, 0.8333, 0.2589], ["H", 0.0, 0.3333, 0.2589], ["O", 0.6857, 0.3445, 0.6377], ["O", 0.8663, 0.1528, 0.7614], ["O", 0.0916, 0.2177, 0.7882], ["Be", 0.6712, 0.8421, 0.7048], ["O", 0.6005, 0.1261, 0.8686], ["O", 0.3927, 0.4684, 0.8742], ["P", 0.3737, 0.2488, 0.6729], ["Be", 0.7843, 0.2341, 0.9415], ["O", 0.6802, 0.7458, 0.7305], ["P", 0.6702, 0.3244, 0.6714], ["P", 0.9585, 0.0035, 0.6717], ["O", 0.9874, 0.9808, 0.9653], ["Be", 0.2956, 0.2789, 0.9495], ["Be", 0.6693, 0.401, 0.7924], ["O", 0.1932, 0.6821, 0.9225], ["O", 0.9863, 0.6834, 0.693], ["O", 0.8932, 0.684, 0.8224], ["Be", 0.6534, 0.6566, 0.9511], ["P", 0.5246, 0.133, 0.7649], ["P", 0.9717, 0.517, 0.7707], ["O", 0.3464, 0.2021, 0.64], ["O", 0.6774, 0.9815, 0.7231], ["O", 0.8037, 0.7469, 0.7767], ["Be", 0.7443, 0.8459, 0.8545], ["O", 0.1236, 0.9936, 0.8813], ["Be", 0.0621, 0.7471, 0.8172], ["O", 0.6393, 0.5181, 0.8043], ["O", 0.4938, 0.9884, 0.7767], ["O", 0.6433, 0.8182, 0.6358], ["O", 0.1436, 0.6805, 0.8351], ["O", 0.1076, 0.3337, 0.7385], ["P", 0.3312, 0.6906, 0.932], ["O", 0.4094, 0.1214, 0.7443], ["Be", 0.1551, 0.3192, 0.6746], ["O", 0.4668, 0.8331, 0.9223], ["O", 0.9743, 0.9904, 0.6383], ["O", 0.243, 0.4213, 0.8283], ["O", 0.3682, 0.6783, 0.6384], ["O", 0.6752, 0.0647, 0.8207], ["O", 0.1098, 0.4328, 0.6863], ["O", 0.3558, 0.1154, 0.8567], ["O", 0.5142, 0.9972, 0.6372], ["O", 0.6678, 0.1943, 0.7448], ["O", 0.7135, 0.3072, 0.9624], ["O", 0.0076, 0.5212, 0.6387], ["P", 0.9443, 0.3479, 0.8809], ["P", 0.0303, 0.2801, 0.7671], ["Be", 0.9733, 0.8268, 0.9525], ["O", 0.5417, 0.3543, 0.6781], ["O", 0.4131, 0.0366, 0.9126], ["O", 0.8633, 0.1552, 0.9624], ["P", 0.4389, 0.4949, 0.9086], ["O", 0.0147, 0.5186, 0.9638], ["Be", 0.0824, 0.4504, 0.655], ["O", 0.7743, 0.5716, 0.7348], ["O", 0.1531, 0.1512, 0.8396], ["O", 0.9494, 0.8348, 0.7322], ["O", 0.8643, 0.2052, 0.8597], ["O", 0.3254, 0.1691, 0.9642], ["O", 0.8064, 0.1533, 0.6384], ["O", 0.5282, 0.7208, 0.6835], ["Be", 0.0261, 0.3808, 0.7148], ["P", 0.6951, 0.0785, 0.854], ["O", 0.1487, 0.3607, 0.6387], ["O", 0.7979, 0.4352, 0.6876], ["P", 0.2604, 0.4718, 0.8594], ["O", 0.8619, 0.8477, 0.8729], ["O", 0.9548, 0.045, 0.9125], ["O", 0.4693, 0.9846, 0.9638], ["O", 0.5513, 0.2443, 0.7882], ["Be", 0.9956, 0.6738, 0.6507], ["O", 0.8227, 0.6844, 0.9645], ["P", 0.0509, 0.8318, 0.7071], ["O", 0.1135, 0.8032, 0.9648], ["P", 0.9712, 0.9255, 0.8969], ["O", 0.0556, 0.9379, 0.6836], ["O", 0.5067, 0.549, 0.6395], ["O", 0.1436, 0.9191, 0.8274], ["P", 0.7898, 0.7148, 0.7431], ["O", 0.3085, 0.3379, 0.6816], ["O", 0.5244, 0.5145, 0.9654], ["Be", 0.8762, 0.5379, 0.7138], ["O", 0.8672, 0.2419, 0.7108], ["O", 0.7029, 0.7603, 0.8253], ["O", 0.3406, 0.5631, 0.9183], ["O", 0.6283, 0.1713, 0.6789], ["O", 0.8096, 0.9095, 0.6831], ["P", 0.1966, 0.0417, 0.8493], ["O", 0.0347, 0.1563, 0.6812], ["Be", 0.3225, 0.0401, 0.7183], ["P", 0.2997, 0.7608, 0.8446], ["O", 0.369, 0.3435, 0.9195], ["O", 0.1963, 0.8844, 0.7205], ["O", 0.4107, 0.8075, 0.8201], ["O", 0.3357, 0.6729, 0.9651], ["O", 0.6822, 0.9395, 0.8659], ["O", 0.9713, 0.819, 0.9187], ["O", 0.8524, 0.6629, 0.6385], ["Be", 0.1668, 0.2605, 0.8179], ["O", 0.3417, 0.8729, 0.8679], ["O", 0.976, 0.5003, 0.7364], ["O", 0.9053, 0.3152, 0.9128], ["O", 0.6607, 0.8028, 0.9636], ["O", 0.3121, 0.6338, 0.8622], ["P", 0.7672, 0.1354, 0.7326], ["O", 0.12, 0.3791, 0.8779], ["O", 0.14, 0.8083, 0.6394], ["O", 0.3322, 0.1137, 0.6897], ["O", 0.8191, 0.4389, 0.7821], ["O", 0.0615, 0.6692, 0.7813], ["O", 0.666, 0.0882, 0.9257], ["Be", 0.5299, 0.9489, 0.8065], ["P", 0.7596, 0.6733, 0.8095], ["Be", 0.6558, 0.0921, 0.6526], ["O", 0.1876, 0.3198, 0.9634], ["Be", 0.9326, 0.0681, 0.9456], ["O", 0.5941, 0.6051, 0.9133], ["P", 0.5107, 0.6907, 0.6514], ["Be", 0.0863, 0.6611, 0.9481], ["O", 0.0305, 0.4123, 0.783], ["P", 0.5074, 0.0002, 0.9304], ["Be", 0.4274, 0.0434, 0.876]]}, "definitions": "The barrier for holes is the channel's valence edge less the insulator's, and that for electrons is the insulator's conduction edge less the channel's. By our own rule, the glass's valence edge passes over one filled level for every 20 anions, which in oxides usually puts it 0.2 to 0.7 eV under the highest, and with nitrogen can put it further. Its conduction edge passes over up to as many empty levels that are spread over fewer than ten atoms.", "run_times": ["r²SCAN and HSE06 on the channel's crystal (8 atoms): 8 s on 16 vCPUs (Intel Xeon).", "melt, quench and vibrations of the glass with PET-MAD, 6 runs (121 atoms): 2,097 to 3,179 s each on 4 vCPUs (AMD EPYC).", "r²SCAN relaxation of the glass in the DFT code, 6 runs (121 atoms): 246 to 462 s each on 16 vCPUs (Intel Xeon).", "levels of the glass in the DFT code, once with HSE06 and twice with dielectric-dependent PBE0, 6 runs (121 atoms): 298 to 713 s each on 16 vCPUs (Intel Xeon).", "melt and quench of the insulator on the channel with PET-MAD, 10 runs (290 atoms): 1,028 to 1,959 s each on 16 vCPUs (AMD EPYC, Intel Xeon).", "r²SCAN relaxation of the stack in the DFT code, 10 runs (386 atoms): 204 to 654 s each on 16 vCPUs (Intel Xeon)."]}